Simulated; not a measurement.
{"formula": "Sb4SiTe7", "space_group": "P-3m1", "property": "spin–orbit splittings at the band edges", "method": {"name": "r²SCAN with spin–orbit coupling", "program": "dft", "known_error": "In our tests on 11 semiconductors with no atom heavier than tellurium, r²SCAN's split-off energies were typically 5% under the measured ones (in Carrier and Wei, arXiv:cond-mat/0403409), while its gaps are usually too narrow, and its spin splittings have had only one test against measurement (Sakano et al., arXiv:1205.3005)."}, "notes": ["The bands, and so the gap, were made self-consistent with spin–orbit coupling, with no atom moved.", "The remaining notes are on the crystal's structure and ground state.", "Without spin–orbit coupling, a narrow gap in r²SCAN+rVV10 of a compound of Sb, Te, Hg or Tl can be too wide as well as too narrow.", "With spin–orbit coupling a gap in r²SCAN+rVV10 is usually too narrow, so it needn't be nearer the real one than the gap without."], "structure": {"cell": {"a": 4.247, "c": 24.018}, "sites": [["Sb", "2d", "1/3", "2/3", 0.1505], ["Sb", "2d", "1/3", "2/3", 0.417], ["Si", "1a", 0, 0, 0], ["Te", "1b", 0, 0, 0.5], ["Te", "2c", 0, 0, 0.222], ["Te", "2d", "1/3", "2/3", 0.6544], ["Te", "2d", "1/3", "2/3", 0.9339]], "relaxed_in": "r²SCAN+rVV10", "starting_structure": "a calculated one from the Alexandria database"}, "values": {"r²SCAN_gap_without_the_coupling_eV": 0.24, "r²SCAN_gap_with_the_coupling_eV": 0.0}, "ground_state": {"method": "r²SCAN+rVV10", "program": "dft", "energy_above_hull_meV_per_atom": 62, "magnetic_order": "none"}, "notes_on_the_results": {"notes": ["With the coupling any gap is under 0.05 eV in this functional, so there are no band edges to tell of.", "HSE06 with the coupling keeps a gap, of 0.08 eV."]}, "run_times": {"this_property": ["r²SCAN single point (12 atoms, 27 k-points): 6 s on 4 vCPUs (Intel Xeon 6975P-C).", "r²SCAN single point (12 atoms, 144 k-points): 9 s on 16 vCPUs (AMD EPYC).", "r²SCAN single point with band energies, 4 runs (12 atoms, 144 k-points): from 14 s (bands at 9 k-points) to 27 s (bands at 72 k-points) on 4 vCPUs, summing to 85 s.", "r²SCAN single point with band energies (12 atoms, 144 k-points, bands at 7 k-points): 3 s on one H100 GPU.", "r²SCAN+SOC single point with band energies (12 atoms, 98 k-points, with a search for the band edges over many further k-points): 19 s on 16 vCPUs (AMD EPYC).", "Together these used 14 vCPU-minutes and 3 s of an H100."]}}